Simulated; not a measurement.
{"formula": "Fe2Al9", "space_group": "P2_1/c", "property": "dilute substitutional solute", "of": {"solute": "Cu"}, "method": {"name": "r²SCAN supercell, relaxed in a fixed cell and corrected for its strain", "program": "dft", "known_error": "In pure non-magnetic metals, plain r²SCAN missed 22 measured heats of solution by 0.13 eV on average and up to 0.5, 32 changes of volume by 0.6 Å³ and up to 3.8, with transition metals' the worst, and 18 bindings with a vacancy by 0.07 eV and up to 0.2, and all three heats at saturation were 0.3 to 0.7 eV too high; no compound was checked; no magnet was checked in this functional."}, "notes": ["An element's sites are numbered in the order in which the structure lists them.", "The remaining notes are on the crystal's structure and ground state.", "r²SCAN puts the magnetic metals Cr, Fe and Co too low in energy beside many of their compounds, so one that has been made can seem unstable, most of all where that element is among its competing phases."], "caution": "Some of these results are doubtful; see the notes after them.", "values": {"heat_of_solution_from_its_element_eV": null, "heat_of_solution_at_saturation_eV": null, "change_of_volume_Å3_per_solute_atom": null}, "structure": {"cell": {"a": 6.089, "b": 6.326, "c": 8.601, "beta": 95.09}, "sites": [["Fe", "4e", 0.263, 0.1173, 0.834], ["Al", "2a", 0, 0, 0], ["Al", "4e", 0.0755, 0.6928, 0.2247], ["Al", "4e", 0.2213, 0.1195, 0.5454], ["Al", "4e", 0.3906, 0.6875, 0.4942], ["Al", "4e", 0.4179, 0.0472, 0.2703]], "relaxed_in": "r²SCAN", "starting_structure": "a calculated one from the Materials Project"}, "ground_state": {"method": "r²SCAN", "program": "dft", "energy_above_hull_meV_per_atom": 35, "magnetic_order": "ferromagnetic", "kind_of_order_is_decided_in_this_method": false}, "notes_on_the_results": {"notes": ["One atom of Cu took the place of one of Fe or Al in a ferromagnetic supercell of 88 atoms that repeats every 11.9 Å, and the atoms were relaxed in the fixed cell. Each of six unlike sites was calculated.", "With the Cu on Fe, a check fails. It changes the moments of atoms over 5.0 Å away by up to 0.5 μB, so the supercell has left the crystal's magnetic state. So the numbers below are only as calculated, and none counts as a value.", "Its heat of solution on Fe is −0.88 eV, counted from fcc Cu (space group Fm-3m), so dissolving it gives off heat. By these energies the host lies above a mixture of other phases, and so can't grow in equilibrium. The conditions that those would set stand in for its growth, with a chemical potential, counted from the element at 0 K, of −0.94 eV for Fe. The heat would be 0.42 eV on Al1, 0.54 eV on Al4, 0.66 eV on Al3, 0.89 eV on Al2 and 1.04 eV on Al5. At saturation the heat on Fe is −0.24 eV, with chemical potentials, counted from the elements at 0 K, of −0.63 eV for Cu and −0.94 eV for Fe, in equilibrium with elemental Al, solid Fe₄Al₁₃ from the Materials Project and solid CuAl₂ from the Materials Project. With little or no cost even then, it may dissolve far beyond the dilute limit, or form a compound that isn't listed. The host lies 35 meV per atom above its competing phases of other formulas, and is taken as level with them for the chemical potentials, which is a convention: setting them by the host and some of those phases could move a heat by many times that much.", "With the Cu on Fe, relaxing moves the nearest atoms: 9 Al by 0.03 to 0.15 Å outwards. The Cu ends 0.07 Å off the site, and as nearest neighbours has 9 Al at 2.44 to 2.58 Å. By the cell's stress and the host's bulk modulus, each atom of Cu would shrink the crystal by 0.8 Å³, or 5% of a mean atom's volume. The Cu has next to no moment. It changes the crystal's net moment by −3.25 μB.", "On Al1 the Cu would change the volume by −1.3 Å³, and has 2 Fe at 2.50 Å and 8 Al at 2.55 to 2.67 Å. On Al4 it would change the volume by −1.1 Å³, and has 10 Al at 2.53 to 2.90 Å and 2 Fe at 2.58 to 2.67 Å. On Al3 it would change the volume by −0.1 Å³, and has 7 Al at 2.55 to 2.75 Å and 2 Fe at 2.61 to 2.65 Å. On Al2 it would change the volume by −1.3 Å³, and has 2 Fe at 2.52 to 2.55 Å and 8 Al at 2.53 to 2.97 Å.", "No site between the atoms was calculated. Each cell was relaxed again after the Cu had been pushed 0.3 Å off its place, so that no symmetry could hold it. That gained no more than 0.02 eV. A lower form may still have been missed. Zero-point motion and the entropy of vibrations are left out.", "The remaining notes are on the crystal's structure and ground state.", "The magnetic order is undecided, since the lowest states are too close to rank with confidence. DFT often gives a metal weak moments that the real one lacks, so this one's may not be real."]}, "run_times": {"this_property": ["Choice of a supercell: 2 s on 16 vCPUs (AMD EPYC).", "r²SCAN single point (22 atoms, 500 k-points, spin-polarised): 47 s on 16 vCPUs (AMD EPYC).", "r²SCAN single point, 20 runs (spin-polarised): from 61 s (22 atoms, 500 k-points) to 16 min (88 atoms, 5×5×5 k-mesh) on 16 vCPUs (AMD EPYC), summing to 94 min.", "r²SCAN relaxation in a fixed cell, 18 runs (88 atoms, 16 k-points, spin-polarised): from 1.7 min (5 steps) to 4.2 min (8 steps) on 16 vCPUs (AMD EPYC), summing to 54 min.", "Together these used 40 vCPU-hours.", "Its runs, timed or not, include those on the perfect crystal, but not any shared ones behind its elements' energies and its competing phases."]}}